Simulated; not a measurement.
{"formula": "Ca2Pd2Au15", "space_group": "R-3m", "property": "Bader charges", "method": {"name": "r²SCAN, with Bader's analysis of the density", "program": "our DFT code", "known_error": "In our tests on over 100 crystals, our DFT code's and VASP's mean charges of an element differed by 0.01 e in the median, and by about 0.3 e at most, in perchlorates, where our DFT code's match a calculation with all the electrons."}, "notes": ["Sites are numbered by element in the order of the structure's list, and are given only where an element's atoms differ by 0.05 e or more.", "A Bader charge is not an oxidation state: in a salt it's usually smaller, and in an alloy it also counts how the atoms share the space.", "Our own script averages the atoms' charges, and gives any maximum of the density on a bond between two like atoms of a non-metal or metalloid to those atoms.", "Electrons between the atoms, as in an electride, count as an atom's unless the density has a maximum there.", "The values leave out spin–orbit coupling."], "structure": {"cell": {"a": 9.521, "c": 13.982}, "sites": [["Ca", "6c", 0, 0, 0.3278], ["Pd", "6c", 0, 0, 0.0992], ["Au", "9d", 0.5, 0, 0.5], ["Au", "18f", 0.3026, 0, 0], ["Au", "18h", 0.1644, 0.8356, 0.4835]], "relaxed_in": "r²SCAN", "starting_structure": "a calculated one from the Alexandria database"}, "values": {"mean_charges_e": {"Ca": 1.54, "Pd": -0.05, "Au": -0.2}, "charges_of_unlike_sites_e": {"Au1": -0.15, "Au2": -0.2, "Au3": -0.22}, "mean_basin_volumes_Å3": {"Ca": 14.6, "Pd": 18.2, "Au": 20.0}}, "ground_state": {"method": "r²SCAN", "program": "our DFT code", "energy_above_hull_meV_per_atom": 41, "magnetic_order": "none"}, "run_times": {"this_property": ["Our DFT code, r²SCAN single point with Bader charges (19 atoms, 7×7×7 k-mesh): 37 s on 16 vCPUs (Intel Xeon)."]}}